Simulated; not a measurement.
{"formula": "TlSO2Br", "space_group": "Pmmn", "property": "band gap", "method": {"name": "HSE06, without phonons or spin–orbit coupling, but for the values that name the coupling", "program": "dft", "known_error": "In our tests on 150 semiconductors to which it gave 1 to 4 eV, HSE06 missed the measured gap by 0.3 eV on average, and was up to about 1 eV too narrow in ionic ones."}, "notes": ["HSE06's band edges were sought on its k-mesh, at points where the ground state's bands lie at or near their edges, and where its own levels pointed to a narrower gap. So a place that symmetry doesn't fix is usually taken from those bands, and is only rough.", "The change that spin–orbit coupling makes to the gap is from HSE06 made self-consistent with it.", "In our tests on five halides of Tl or Pb, HSE06's gap with the coupling was 0.4 to 1.0 eV narrower than the measured one.", "Coordinates of k are in the reciprocal axes of the conventional cell."], "values": {"band_gap_eV": 2.65, "gap_type": "indirect", "valence_top_at": "near k = (0.44, 0.03, 0.5)", "conduction_bottom_at": "zone-boundary point k = (0.5, 0.5, 0.5)", "least_direct_gap_eV": 2.68, "least_direct_gap_at": "near k = (0.43, 0.05, 0.5)", "band_gap_with_spin_orbit_eV": 2.62, "gap_type_with_spin_orbit": "indirect, but nearly direct", "least_direct_gap_with_spin_orbit_eV": 2.65}, "structure": {"origin_choice": 2, "cell": {"a": 5.26, "b": 5.906, "c": 7.279}, "sites": [["Tl", "2a", 0.25, 0.25, 0.242], ["S", "2a", 0.25, 0.25, 0.7473], ["Br", "2b", 0.25, 0.75, 0.4306], ["O", "4e", 0.25, 0.0434, 0.858]], "relaxed_in": "r²SCAN+rVV10", "starting_structure": "a calculated one, made by putting other elements into a structure from the Materials Project or the Crystallography Open Database and relaxing it with the learned potential PET-OMat"}, "ground_state": {"method": "r²SCAN+rVV10", "program": "dft", "energy_above_hull_meV_per_atom": 50, "band_gap_eV": 1.93, "band_gap_with_spin_orbit_eV": 1.91, "magnetic_order": "none"}, "notes_on_the_results": {"notes": ["The remaining notes are on the crystal's structure and ground state.", "The crystal's relaxation began in space group P2_1/m with 10 atoms in the primitive cell, and ended within 0.03 Å of the higher symmetry of space group Pmmn."]}, "run_times": {"this_property": ["HSE06 single point with band energies, 2 runs (10 atoms): 11 s (54 k-points, bands at 6 k-points) and 27 s (24 k-points, bands at 3 k-points) on 16 vCPUs.", "HSE06+SOC single point with band energies (10 atoms, 24 k-points, bands at 3 k-points): 41 s on 16 vCPUs (AMD EPYC).", "Together these used 21 vCPU-minutes."]}}